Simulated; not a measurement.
{"formula": "SiAsTe3", "space_group": "R-3", "property": "point defect", "of": {"defect": "Si vacancy"}, "method": {"name": "HSE06 supercell at one k-point, with the atoms held where r²SCAN+rVV10 left them after a search in PBEsol, and corrected for its size", "program": "VASP 6.6.1, with our DFT code for the band gap and the permittivities, and pydefect 0.10.1 for the correction", "known_error": "This sort of defect wasn't checked systematically, but donors' levels deeper than 0.1 eV were 0.3 eV from measured ones on average, and anion vacancies' 0.5 eV."}, "notes": ["Charges from +2 to −4 were calculated, in a supercell of 50 atoms whose images lie 10.7 Å apart. There, at one mean-value k-point, away from Γ, VASP relaxed 16 defect structures with PBEsol, and then, with r²SCAN+rVV10, the best at each charge that the defect held. A relaxation stops, often at its first step in the second functional, once it is predicted to gain under 4 meV more in the first or 8 meV in the second, and that gain is counted. One that runs out of steps may have up to 50 meV left. The size correction (after Kumagai and Oba) uses a static permittivity of 12 to 66 by axis.", "Only the nearest neighbours are listed, so longer bonds may be left out.", "The remaining notes are on the crystal's structure and ground state.", "Without spin–orbit coupling, a narrow gap in r²SCAN+rVV10 of a compound of Sb, Te, Hg or Tl can be too wide as well as too narrow.", "With spin–orbit coupling a gap in r²SCAN+rVV10 is usually too narrow, so it needn't be nearer the real one than the gap without."], "caution": "Some of these results are doubtful; see the notes after them.", "structure": {"cell": {"a": 6.964, "c": 21.235}, "sites": [["Si", "6c", 0, 0, 0.0537], ["As", "6c", 0, 0, 0.3317], ["Te", "18f", 0.0026, 0.3488, 0.9127]], "relaxed_in": "r²SCAN+rVV10", "starting_structure": "a guess, made by putting other elements into another crystal's structure, and relaxing or resizing it with learned potentials"}, "values": {"host_band_gap_eV": 1.03, "stable_charges": null, "transition_levels": [{"charges": "0/-1", "above_valence_band_eV": null, "below_conduction_band_eV": null}, {"charges": "-1/-2", "above_valence_band_eV": null, "below_conduction_band_eV": null}, {"charges": "-2/-4", "above_valence_band_eV": null, "below_conduction_band_eV": null}]}, "ground_state": {"method": "r²SCAN+rVV10", "program": "our DFT code", "energy_above_hull_meV_per_atom": 2, "magnetic_order": "none"}, "notes_on_the_results": {"notes": ["VASP then ran HSE06 on two of the defect's structures and on the perfect cell, with the atoms held. Those are the states that were stable in r²SCAN or might become so, and the hybrid hasn't tested any other charge. The valence-band top is the perfect cell's highest level, moved by r²SCAN's step from its k-point to the true top, and the gap of 1.0 eV is HSE06's by our DFT code. These values leave out spin–orbit coupling, which narrows the ground state's gap by 0.11 eV.", "As the Fermi level rises through the gap, the defect's charge seems to go from 0 to −1, then −2, then −4. (0/−1) isn't settled: at a charge of 0, a further hole may well be held like the one before it, but this method can't show by how much. (−1/−2) isn't settled: at a charge of −1, its hole might trap itself in so polar a crystal, and no distortion that would trap it was calculated. (−2/−4) isn't settled: at a charge of −3, its hole might trap itself in so polar a crystal, and no distortion that would trap it was calculated. Whatever that state's energy, the charges −2 and −4 cross 0.75 eV above the valence-band top and 0.28 eV below the conduction-band bottom. The charge of −2 may not be stable at all, since the state at a charge of −3 may lie lower. It isn't known whether the defect can turn positive.", "Counting from the valence-band top, the study from r²SCAN+rVV10's energies, in the same gap, has (0/−1) not settled; (−1/−2) not settled; (−2/−4) unsettled at 0.74 eV. Not all of that study's levels are settled.", "At a charge of −2, one Si atom nearby moves 1.1 Å, to lie between two empty sites, and then has 6 Te at 2.74 Å. At a charge of −4, one Si atom nearby moves 1.1 Å, to lie between two empty sites, and then has 6 Te at 2.83 Å.", "The study in r²SCAN has these doubts, which the hybrid hasn't tested. Two or more of the vacancy's holes can bond the anions around it in many ways, and the search began from few of those. In our tests on cations' vacancies a wider one lowered some states by over 1 eV, and changed the stable charges of 25 of 38, mostly by adding a positive one low in the gap. So at the charges that hold that many holes the energy may be too high, and a stable charge or a level may be missing or wrong."]}, "run_times": {"this_property": ["Our DFT code, r²SCAN single point, 2 runs (10 atoms): 8 s (50 k-points) and 16 s (162 k-points) on 4 vCPUs (AMD EPYC).", "Our DFT code, r²SCAN single point with band energies, 2 runs (10 atoms, 98 k-points): 9 s (bands at 89 k-points) and 10 s (bands at 67 k-points) on 16 vCPUs (AMD EPYC).", "Our DFT code, r²SCAN single point with band energies, 3 runs (10 atoms): from 6 s (81 k-points, bands at 4 k-points) to 18 s (98 k-points, bands at 45 k-points) on 4 vCPUs (AMD EPYC), summing to 37 s.", "Our DFT code, HSE06 single point with band energies (10 atoms, 4×4×4 k-mesh, bands at 2 k-points): 3.4 min on 16 vCPUs (Intel Xeon).", "Our DFT code, r²SCAN DFPT Γ-point phonons, permittivity and Born charges with their ground state (10 atoms, 98 k-points, further k-points of its own for the field's response): 1.9 min on 16 vCPUs (AMD EPYC).", "pydefect, finite-size charge corrections, 18 runs: 2 to 4 s each on 4 vCPUs (AMD EPYC), summing to 55 s.", "Its runs, timed or not, include those on the perfect crystal, and the semilocal search for the defect's structures."]}}